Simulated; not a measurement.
{"formula": "Zr2CrAl3", "space_group": "P6_3/mmc", "property": "electric field gradients and quadrupole couplings", "method": {"name": "r²SCAN", "program": "dft", "known_error": "In our tests on 74 crystals, none a known magnet or with a U, 83 quadrupole couplings lay typically 10% from the measured ones, but small ones can be far off, and in four salts with nearly degenerate d orbitals Fe's Mössbauer splittings were mostly 1.6 to 3 times too large."}, "notes": ["The gradients are for atoms at rest. Vzz is the tensor's principal value of largest size. A coupling is the size of eQVzz/h, for the isotope's tabulated quadrupole moment Q (Stone, IAEA, INDC(NDS)-0833, 2021).", "The gradients are those of the magnetic state, whose order, uneven filling of the orbitals or slight distortion can give a site a gradient or an asymmetry that the structure's symmetry forbids. Where it makes a site's atoms differ, the largest is given. An NQR line leaves out the hyperfine field of that order, which would split it.", "The remaining notes are on the crystal's structure and ground state.", "r²SCAN puts the magnetic metals Cr, Fe and Co too low in energy beside many of their compounds, so one that has been made can seem unstable, most of all where that element is among its competing phases.", "r²SCAN can give a metal moments that are too large, or that the real one lacks, and can choose the wrong order."], "caution": "Some of these results are doubtful; see the notes after them.", "structure": {"cell": {"a": 5.343, "c": 8.597}, "sites": [["Zr", "4f", "1/3", "2/3", 0.0566], ["Cr", "2a", 0, 0, 0], ["Al", "6h", 0.8305, 0.661, 0.25]], "relaxed_in": "r²SCAN", "starting_structure": "a calculated one from the Alexandria database"}, "values": {"sites": {"Zr": {"Vzz_1e21_V_per_m2": 0.36, "asymmetry": 0.0, "isotope": "91Zr", "quadrupole_coupling_size_MHz": 1.53, "highest_NQR_line_MHz": 0.458}, "Cr": {"Vzz_1e21_V_per_m2": 2.53, "asymmetry": 0.0, "isotope": "53Cr", "quadrupole_coupling_size_MHz": 9.16, "highest_NQR_line_MHz": 4.58}, "Al": {"Vzz_1e21_V_per_m2": -1.54, "asymmetry": 0.07, "Vzz_axis": "along c", "isotope": "27Al", "quadrupole_coupling_size_MHz": 5.48, "highest_NQR_line_MHz": 1.64}}}, "ground_state": {"method": "r²SCAN", "program": "dft", "energy_above_hull_meV_per_atom": 9, "magnetic_order": "ferromagnetic"}, "notes_on_the_results": {"notes": ["By Löwdin's projections, Al's p orbital along the axis of Vzz holds 0.96 electrons, and the two across it 0.77 each on average. These counts move charge from anions to cations, so they compare only between sites with like neighbours, and to about 0.03 electron. In our tests an imbalance of under 0.2 electron followed the gradient poorly.", "At Zr and Cr, a coarser mesh of k-points may change the gradient by up to a quarter, or by 0.04 × 10²¹ V/m² where it is small."]}, "run_times": {"this_property": ["r²SCAN single point with electric field gradients, 2 runs (12 atoms, spin-polarised): 16 s (486 k-points) and 18 s (1,152 k-points) on 16 vCPUs (AMD EPYC).", "r²SCAN single point (12 atoms, 864 k-points, spin-polarised): 26 s on 16 vCPUs (AMD EPYC).", "Together these used 16 vCPU-minutes."]}}